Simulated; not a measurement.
{"property": "core-level binding energies and their shifts (XPS)", "surface": "bare monoclinic HfO₂(001)", "species": "GeH4 (germane), after a reaction on the surface. It is split into GeH3 (bonded to the surface's O) and H (bonded to the surface's Hf). Within the adsorbate 1 Ge–H bond opened. Within the slab 1 Hf–O bond opened.", "structure_from": "r²SCAN+rVV10 in our DFT code relaxed it, after a search with a learned potential. That search was for the whole adsorbate and met this product on the way, so other products may lie lower, and the barrier to it wasn't calculated. In that functional it lies at -1.04 eV from the clean slab and the free adsorbate.", "series": ["Core levels of the products of the adsorption of the hydrides of Ge, As, Se and Br on bare monoclinic HfO₂(001), changing the element", "Core levels of the products of the adsorption of the compounds MH4 on bare monoclinic HfO₂(001), changing the central atom M", "Core levels of the products of the adsorption of GeH4 on monoclinic HfO₂(001), changing how the surface is ended"], "slab": "The slab was cut from the bulk crystal, with 4 trilayers, of which the lowest is held. Its back is bare and relaxed. Here its cell has 64 O, 32 Hf, Ge and 4 H in all, on 1.06 nm², which makes 0.95 of the added species per nm². The clean face is metastable, as a rearranged form of a slab of 96 atoms lies about 0.4 eV lower in r²SCAN+rVV10.", "definition": "A binding energy is the energy that takes one electron out of that atom's core shell, with the other electrons relaxed and the nuclei held, as in the main line of an X-ray photoelectron spectrum (XPS). It counts from the clean face's vacuum level, with the substrate's own lines held where they are on the clean face, as spectra are aligned in practice. A measured spectrum counts from the sample's Fermi level, and so lies several eV lower, so it's the distances between the lines here, the substrate's included, that compare with one. A shift is this line less the other, so that a positive one is a higher binding energy. Its initial-state part is the change in the depth of the shell's Kohn–Sham level without a hole, and its final-state part is the rest, which is negative where the hole is better screened. Satellites, multiplets and vibrations are left out.", "method": "Plane-wave PAW DFT in VASP 6.6.1, in r²SCAN, HSE06 and PBEsol, all on that one structure, with a cutoff of 450 eV, real-space projectors, Gaussian smearing of 0.05 eV, the Γ point, and the Coulomb kernel cut off across the vacuum. The PAW files are O, Hf_sv_GW, Ge_d and H. Each energy is the difference of two self-consistent total energies, with and without the hole (ΔSCF). The hole is spherical and has no spin, and the rest of the core is frozen. The runs have no spin. The electron leaves the slab. Our own classical correction turns the thin slab, with a hole in every cell, into a thick solid with one hole. It treats the hole as a charge in a layered dielectric (after Komsa and Pasquarello, Phys. Rev. Lett. 110, 095505, 2013), whose permittivity is the slab's own answer to a field in r²SCAN. With a hole the bands' fillings are held, with few or no empty bands, so VASP's warnings of too few bands and of their order are expected. The energy is minimised until a step gains under 3 meV, or for at most 16 steps (twice, if those still gain over 30), in PBEsol from the ground state's orbitals, and then in each other functional from the last one's. That aims at the state which grows out of the ground state, though where the hole pulls an empty level down, electrons can drift into it. Ge's 3d shell is in the valence, so a hole in its 3p shell stands in for one in 3d. Charges are Bader's, from critic2, and count the hole's own. They're only a rough guide to a shift, since a hole makes its atom's basin swell, and the border between two atoms of one element moves easily. So a species' gain of Bader electrons overstates what the hole draws from the slab, most of all where its atom is bonded to the surface. A bond here is a distance within about 0.4 Å of the sum of two covalent radii.", "scale": "The calculation gives only differences, so each functional is made to match one measured line of each element, which no shift depends on: Ge 3d5/2 at 36.85 eV in GeH4 gas (our estimate from the unresolved doublet's 36.9 eV in Perry and Jolly, 1973, on a later calibration); O 1s at 539.9 eV in H2O gas (as given by Ozaki et al., 2016); Hf 4f7/2 at 14.2 eV from the Fermi level in hafnium (as given by the X-Ray Data Booklet), with HSE06 made to match r²SCAN on HfCl4 gas instead. ", "known_errors": "Our lab check was on OH, water and small molecules on oxides, half of them on TiO₂. r²SCAN missed 14 measured shifts between two lines of one element in one sample by 0.30 eV on average, or 11% of their mean size (HSE06 by 0.31 eV and PBEsol by 0.29 eV), and by 1.1 at most, and had the right sign in 14 of the 14 of 0.2 eV or more. It missed 4 distances between lines of unlike elements by 0.34 eV on average, or 0.16% (HSE06 by 0.26 eV and PBEsol by 0.53 eV), and by 0.5 at most. That met our own marks. It had no case like this one, with such a species on this sort of substrate, so these values' errors may be larger. A transition metal's own line in a compound is less sure: r²SCAN missed 6 measured shifts of Ti, Cr, Fe and Co between gases by 0.45 eV on average, or 18% (HSE06 by 0.30 eV). The scale of Hf is set in a metallic crystal, and carries over to other materials less well. On such scales r²SCAN's binding energies of gases were off from measurements by -0.1 to +0.1 eV for Sn, -1.2 to -0.3 eV for Ti, -1.1 to -0.3 eV for Cr, +0.3 to +0.4 eV for Fe and +0.2 to +0.9 eV for Co (at most 0.3%), and no other element was tested. A distance between such a line and another element's has that error too, and shifts between like compounds should be surer. On the molecules by which we chose the PAW files, r²SCAN's shifts differed on average from those of all-electron PySCF, whose whole core relaxes, by 0.04 eV for Ge (1%; 5 molecules; 0.10 eV in the final-state part alone), 0.03 eV for O (2%; 8 molecules; 0.05 eV in the final-state part alone) and 0.04 eV for Hf (2%; 3 molecules; 0.25 eV in the final-state part alone). In tests on a few insulators and semiconductors, a line moved by 0.03 eV on average and 0.16 at most with the holes twice as far apart, at the same coverage (21 holes, in PBEsol); by 0.03 eV on average and 0.10 at most with a thicker slab (9 holes, in PBEsol); by 0.01 eV on average and 0.08 at most with a finer k-mesh (15 holes, in PBEsol); by 0.03 eV on average and 0.13 at most with a cutoff of 600 eV and exact projectors (9 holes, in r²SCAN). Between our thin slabs of one compound, the distance of the substrate's own lines from each other varies by up to about 0.4 eV (0.7 in SrTiO₃). No shift of a surface species from a free molecule was checked against measurements, and such a one also has the error of the face's vacuum level. The lines are for this coverage, and include the field of the species in the other cells. In three PBEsol tests outside metals, a quarter of the coverage moved a line by 0.14 to 0.37 eV, or 14 to 27% of the species' change to the vacuum level. A line also depends on its structure: bonds 0.02 Å shorter moved one molecule's Hf 4f by 0.22 eV.", "substrate": {"about": "Its own lines are of a hole on one atom near the clean slab's middle, which is only 5 Å under its outermost atoms, moved by their initial-state shifts to the mean of that element's atoms there.", "binding_energy_eV": {"Hf 4f7/2": {"r²SCAN": 22.11, "HSE06": 22.1, "PBEsol": 21.76}, "O 1s": {"r²SCAN": 536.05, "HSE06": 536.04, "PBEsol": 536.18}}, "standard_deviation_of_those_atoms'_levels_in_r²SCAN_eV": {"Hf": 0.02, "O": 0.19}, "electronic_permittivity_in_the_slab's_middle_in_r²SCAN": 4.2, "change_of_the_vacuum_level_from_the_clean_face's_in_r²SCAN_eV": -0.21}, "lines": [{"line": "Ge 3d5/2", "atom": "Ge1", "which_is": "Ge in GeH3, bonded to 3 H, and to O of the surface", "atoms_like_it_with_itself": 1, "bond_lengths_ang": {"H": [1.52, 1.52, 1.55], "surface O": [1.76]}, "height_over_the_clean_face's_outermost_heavy_atom_ang": 1.7, "binding_energy_eV": {"r²SCAN": 36.62, "HSE06": 36.67, "PBEsol": 36.57}, "shifts": [{"from": "free GeH4's Ge bonded to 4 H", "eV": {"r²SCAN": -0.23, "HSE06": -0.18, "PBEsol": -0.28}, "initial-state_part_in_r²SCAN_eV": 1.27, "final-state_part_in_r²SCAN_eV": -1.5}], "in_r²SCAN": {"bader_charge_without_and_with_the_hole_e": [1.64, 1.76], "species'_gain_of_bader_electrons_with_the_hole": 0.29, "correction_for_the_hole's_images_already_included_eV": 3.3}}, {"line": "O 1s", "atom": "O2", "which_is": "surface O bonded to Hf, and to Ge of the species", "atoms_like_it_with_itself": 1, "bond_lengths_ang": {"Hf": [1.93], "species Ge": [1.76]}, "height_over_the_clean_face's_outermost_heavy_atom_ang": 0.6, "binding_energy_eV": {"r²SCAN": 536.21, "HSE06": 536.16, "PBEsol": 536.31}, "shifts": [{"from": "the substrate's own line", "eV": {"r²SCAN": 0.16, "HSE06": 0.12, "PBEsol": 0.13}, "initial-state_part_in_r²SCAN_eV": -0.25, "final-state_part_in_r²SCAN_eV": 0.41}], "in_r²SCAN": {"bader_charge_without_and_with_the_hole_e": [-1.28, -0.75], "correction_for_the_hole's_images_already_included_eV": 3.13}}, {"line": "Hf 4f7/2", "atom": "Hf3", "which_is": "surface Hf bonded to 5 O and H", "atoms_like_it_with_itself": 2, "bond_lengths_ang": {"O": [2.02, 2.03, 2.1, 2.1, 2.24], "H": [2.13]}, "height_over_the_clean_face's_outermost_heavy_atom_ang": -0.9, "binding_energy_eV": {"r²SCAN": 22.11, "HSE06": 22.1, "PBEsol": 21.76}, "shifts": [{"from": "the substrate's own line", "eV": {"r²SCAN": -0.01, "HSE06": 0.0, "PBEsol": 0.01}, "initial-state_part_in_r²SCAN_eV": -0.13, "final-state_part_in_r²SCAN_eV": 0.12}], "in_r²SCAN": {"bader_charge_without_and_with_the_hole_e": [2.59, 2.7], "range_of_the_like_atoms'_initial-state_shifts_from_this_one_eV": [0.0, 0.18], "correction_for_the_hole's_images_already_included_eV": 2.88}}], "agreement_of_the_functionals": {"shifts_whose_sign_they_agree_on": 2, "shifts_whose_sign_they_disagree_on": 0, "other_shifts_within_0.1_eV_of_zero_in_one_or_more": 1, "their_mean_span": "0.05 eV, or 41% of the shifts' mean size"}, "clean_face's_top_atoms'_binding_energies_in_r²SCAN_eV": ["O bonded to 2 Hf, 0.3 Å deep: 535.15", "Hf bonded to 5 O, 0.9 Å deep: 22.14", "Hf bonded to 6 O, 1.1 Å deep: 21.97", "O bonded to 3 Hf, 1.7 Å deep: 536.33", "O bonded to 4 Hf, 2.0 Å deep: 536.36", "O bonded to 4 Hf, 2.6 Å deep: 536.13"], "structure": {"about": "In Å, with z along the outward normal. The atoms with lines are numbered, and the rest of the species and the slab's nearest atoms follow.", "cell_ang": [[10.179, 0.0, 0.0], [0.0, 10.368, 0.0], [0.0, 0.0, 23.0]], "atoms": ["Ge1 0.00 0.00 0.00", "O2 -0.70 1.11 -1.17", "Hf3 3.71 1.94 -2.61", "H 0.71 -1.10 -0.84", "H 1.03 0.73 0.84", "H -1.12 -0.66 0.79", "Hf -1.52 2.19 -2.54", "O 2.56 3.34 -1.75", "O 4.99 3.33 -3.37", "O 3.19 0.40 -3.95", "O 5.36 0.76 -2.08", "H 2.27 0.64 -1.74", "O 2.66 2.94 -4.32", "Hf 1.85 -0.90 -2.91", "O 2.82 -2.19 -1.76", "O 0.07 -1.81 -3.30", "O -2.09 0.58 -3.74", "O -2.68 3.46 -1.66", "O -2.49 -1.89 -1.74", "O -0.10 3.31 -3.33", "Hf -1.24 -3.13 -2.64", "Hf 4.14 4.12 -5.18", "Hf 1.92 1.50 -5.56", "Hf 1.39 4.57 -2.81", "O 5.85 0.14 -4.80", "O 0.21 5.95 -1.98"]}, "run_times": ["the ground state of a slab in VASP, in PBEsol and then r²SCAN and then HSE06, with its answer to a field (101 atoms): 2,251 s on 16 vCPUs (AMD EPYC).", "a core hole of a slab in VASP, in PBEsol and then r²SCAN and then HSE06, 3 runs (101 atoms): 907 to 2,484 s each on 16 vCPUs (AMD EPYC, Intel Xeon)."]}